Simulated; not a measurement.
{"formula": "AgGa2AsSe2", "space_group": "I-4m2", "property": "Seebeck coefficient against doping and temperature", "of": {"carriers": "holes"}, "method": {"name": "Boltzmann equation at a constant relaxation time, on r²SCAN's bands with spin–orbit coupling and without rVV10", "program": "The DFT code and BoltzTraP2 26.3.1", "known_error": "In our tests on 18 doped crystals with gaps under 1 eV in r²SCAN, it missed 76 measured coefficients by 24 μV/K in the median, and nine in ten by under 100. Our checks add no k-points between the lines that a note describes, so a value can occasionally be off by several times what they show, above all where many bands cross near an edge, as in a supercell."}, "notes": ["The undoped values hang on the gap, and the coefficient above all on the assumption that electrons and holes have the same relaxation time. At 300 K they hold only for a perfect crystal, since a real one's defects can outnumber so few carriers.", "Each mass is that of one parabolic band with as many holes and the same conductivity or Seebeck coefficient. Those are of the holes alone, and count the undoped crystal's own among them.", "The values without an axis are for grains of all orientations side by side.", "While one sign of carrier conducts, the coefficient depends on how the relaxation time changes with energy, and not on its length. The second set of values has scattering in proportion to the density of states, which in doped crystals missed measurements by more, nearly always falling short, and sometimes had the wrong sign.", "Doping only moves the Fermi level in the static crystal's bands, which is crude at 10²¹ per cm³. Phonon drag and polarons are left out, and whether the crystal can be so doped or so heated isn't calculated.", "The remaining notes are on the crystal's structure and ground state.", "r²SCAN+rVV10 puts Cu's and Ag's filled d levels too high, so such a compound's gap is typically 0.6 to 1.1 eV too narrow, and can close."], "caution": "Some of these results are doubtful; see the notes after them.", "values": {"net_doping_per_cm3": [1e+18, 1e+19, 1e+20, 1e+21], "seebeck_coefficient_microvolt_per_K": {"300 K": [467, 292, 153, 60], "600 K": [87, 420, 251, 114], "900 K": [-135, 180, 312, 153]}, "seebeck_coefficient_with_scattering_by_density_of_states_microvolt_per_K": {"300 K": [286, 111, 56, -8], "600 K": [-334, 6, 110, 35], "900 K": [-181, -250, -10, 75]}, "seebeck_coefficient_by_axis_microvolt_per_K": {"a": {"300 K": [455, 284, 156, 69], "600 K": [76, 427, 262, 127], "900 K": [-131, 190, 326, 165]}, "c": {"300 K": [501, 312, 146, 28], "600 K": [121, 400, 222, 60], "900 K": [-148, 147, 264, 92]}}, "conductivity_over_relaxation_time_1e18_per_ohm_m_s": {"300 K": [0.047, 0.43, 3.7, 27], "600 K": [0.079, 0.34, 3.2, 25], "900 K": [0.62, 0.48, 2.7, 23]}, "conductivity_over_relaxation_time_by_axis_1e18_per_ohm_m_s": {"a": {"300 K": [0.053, 0.47, 3.9, 32], "600 K": [0.09, 0.38, 3.6, 30], "900 K": [0.72, 0.56, 3.2, 28]}, "c": {"300 K": [0.035, 0.35, 3.3, 18], "600 K": [0.057, 0.27, 2.5, 14], "900 K": [0.42, 0.33, 1.8, 11]}}, "undoped_seebeck_coefficient_microvolt_per_K": {"300 K": -454, "600 K": -229, "900 K": -156}, "undoped_seebeck_coefficient_with_scattering_by_density_of_states_microvolt_per_K": {"300 K": -569, "600 K": -268, "900 K": -169}, "undoped_seebeck_coefficient_by_axis_microvolt_per_K": {"a": {"300 K": -463, "600 K": -232, "900 K": -152}, "c": {"300 K": -421, "600 K": -218, "900 K": -167}}, "undoped_conductivity_over_relaxation_time_1e18_per_ohm_m_s": {"300 K": 0.0014, "600 K": 0.12, "900 K": 0.69}, "undoped_conductivity_over_relaxation_time_by_axis_1e18_per_ohm_m_s": {"a": {"300 K": 0.0016, "600 K": 0.15, "900 K": 0.8}, "c": {"300 K": 0.00089, "600 K": 0.084, "900 K": 0.47}}, "undoped_carriers_of_each_sign_per_cm3": {"300 K": 3400000000000000.0, "600 K": 3.9e+17, "900 K": 2.7e+18}, "fermi_level_below_the_valence_band_top_eV": {"300 K": [-0.06, 0.01, 0.09, 0.25], "600 K": [-0.2, -0.09, 0.04, 0.22], "900 K": [-0.31, -0.21, -0.04, 0.19]}, "conductivity_mass_in_electron_masses": {"300 K": [0.6, 0.65, 0.76, 1.0], "600 K": [0.82, 0.83, 0.88, 1.1], "900 K": [1.0, 1.0, 1.0, 1.2]}, "seebeck_mass_in_electron_masses": {"300 K": [0.81, 0.95, 1.4, 2.0], "600 K": [1.4, 1.5, 1.6, 2.1], "900 K": [1.8, 1.8, 1.8, 2.1]}, "highest_power_factor_over_relaxation_time_1e10_W_per_m_K2_s": {"300 K": 9.8, "600 K": 33, "900 K": 53}, "doping_at_that_power_factor_per_cm3": {"300 K": 1e+21, "600 K": 1e+21, "900 K": 1e+21}, "seebeck_coefficient_at_that_power_factor_microvolt_per_K": {"300 K": 60, "600 K": 114, "900 K": 153}, "with_a_coefficient_of_at_least_100_microvolt_per_K": {"highest_power_factor_over_relaxation_time_1e10_W_per_m_K2_s": {"300 K": 9.5}, "doping_at_that_power_factor_per_cm3": {"300 K": 2e+20}, "seebeck_coefficient_at_that_power_factor_microvolt_per_K": {"300 K": 106}}, "gap_of_these_bands_eV": 0.33}, "structure": {"cell": {"a": 3.963, "c": 18.236}, "sites": [["Ag", "2a", 0, 0, 0], ["Ga", "4e", 0, 0, 0.3273], ["As", "2c", 0, 0.5, 0.25], ["Se", "4f", 0, 0.5, 0.5946]], "relaxed_in": "r²SCAN+rVV10", "starting_structure": "a calculated one, made by putting other elements into a structure from the Materials Project or the Crystallography Open Database and relaxing it with the learned potential PET-OMat"}, "ground_state": {"method": "r²SCAN+rVV10", "program": "dft", "energy_above_hull_meV_per_atom": 24, "magnetic_order": "none"}, "notes_on_the_results": {"notes": ["The undoped crystal's own electrons and holes change the coefficient by 10 μV/K or more up to 10¹⁹ per cm³ at 600 K and up to 10¹⁹ at 900 K, and the second set's often at heavier doping and lower temperature too. Those values, of which some even have their sign reversed, hang on the gap, and on giving electrons and holes the same relaxation time. r²SCAN usually makes a gap too narrow. HSE06 gives these bands a gap of 0.84 eV.", "The bands have a gap of 0.33 eV, against a gap of 0.40 eV without spin–orbit coupling.", "Within 0.3 eV of their top, the valence bands have maxima at Γ (one valley) and at Γ (one valley, 0.11 eV lower).", "The sums count the calculated bands' states within 1.2 eV of the band edges, with BoltzTraP2's limit on the Fermi function's argument (fd._FD_XMAX) set to 60. For the second set, our script finds the mean squared velocity at each energy in bins of 0.005 meV, on up to eight randomly shifted k-meshes.", "BoltzTraP2 interpolated the bands from 676 k-points that symmetry leaves distinct, and misses further points near the edges by about 1 meV. The crystal's lattice planes lie up to 9.1 Å apart, so each k-point near a band edge was put on a line of 16 across the zone, at right angles to those planes. As a check, the sums were repeated with lines of half as many, and with a Fourier series that is smoother from one line to the next, each time with other random shifts. That changes the given tables of Seebeck coefficients and conductivities by 3% or less, with a coefficient's size taken as at least 86 μV/K and at most 500.", "The highest power factor is sought among the dopings of 10¹⁷ to 10²¹ per cm³ that give the coefficient the carriers' own sign, and leave the Fermi level within 0.5 eV of the gap. At 300, 600 and 900 K it is still rising at one of those limits. At 300 K its coefficient is under 100 μV/K in size, so the carriers' own conduction of heat would leave a poor thermoelectric."]}, "run_times": {"this_property": ["r²SCAN single point, 2 runs (6 atoms): 11 s (256 k-points) and 16 s (64 k-points) on 4 vCPUs.", "r²SCAN single point with band energies, 3 runs (6 atoms, 243 k-points): from 9 s (bands at 3 k-points) to 15 s (bands at 87 k-points) on 4 vCPUs (Intel Xeon 6975P-C), summing to 33 s.", "r²SCAN+SOC single point with band energies, 7 runs (6 atoms, 128 k-points): from 30 s (bands at 32 k-points) to 2.7 min (bands at 171 k-points) on 4 vCPUs (Intel Xeon), summing to 10 min.", "BoltzTraP2, band interpolation and Boltzmann transport, 3 runs (6 atoms, 8 bands): from 21 s to 27 s (both of those: 676 irreducible k-points) on 4 vCPUs (AMD EPYC), summing to 70 s.", "BoltzTraP2, band interpolation and search for valleys (6 atoms, 8 bands, 167 irreducible k-points): 13 s on 4 vCPUs (AMD EPYC).", "Together these used 50 vCPU-minutes."]}}